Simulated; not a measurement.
{"formula": "Sr2VO4", "space_group": "Pna2_1", "property": "electric field gradients and quadrupole couplings", "method": {"name": "r²SCAN+U (U = 1 eV on V)", "program": "dft", "known_error": "In our tests on 74 crystals, none a known magnet or with a U, 83 quadrupole couplings lay typically 10% from the measured ones, but small ones can be far off, and in four salts with nearly degenerate d orbitals Fe's Mössbauer splittings were mostly 1.6 to 3 times too large."}, "notes": ["The gradients are for atoms at rest. Vzz is the tensor's principal value of largest size. A coupling is the size of eQVzz/h, for the isotope's tabulated quadrupole moment Q (Stone, IAEA, INDC(NDS)-0833, 2021). A site's number counts its element's sites in the structure's order.", "The gradients are those of the magnetic state, whose order, uneven filling of the orbitals or slight distortion can give a site a gradient or an asymmetry that the structure's symmetry forbids. Where it makes a site's atoms differ, the largest is given. An NQR line leaves out the hyperfine field of that order, which would split it.", "The remaining notes are on the crystal's structure and ground state.", "r²SCAN+U can choose the wrong magnetic order, or give one to a crystal that really has none.", "A U can give moments to a compound with one d electron that really has none, as it does the metal SrVO₃, and VO₂, whose ions really pair."], "caution": "Some of these results are doubtful; see the notes after them.", "values": {"sites": {"Sr1": {"Vzz_1e21_V_per_m2": -8.01, "asymmetry": 0.87, "isotope": "87Sr", "quadrupole_coupling_size_MHz": 59.1, "highest_NQR_line_MHz": 9.21}, "Sr2": {"Vzz_1e21_V_per_m2": 6.32, "asymmetry": 0.25, "isotope": "87Sr", "quadrupole_coupling_size_MHz": 46.6, "highest_NQR_line_MHz": 7.73}, "Sr3": {"Vzz_1e21_V_per_m2": -5.18, "asymmetry": 0.11, "isotope": "87Sr", "quadrupole_coupling_size_MHz": 38.2, "highest_NQR_line_MHz": 6.36}, "Sr4": {"Vzz_1e21_V_per_m2": 5.14, "asymmetry": 0.44, "isotope": "87Sr", "quadrupole_coupling_size_MHz": 37.9, "highest_NQR_line_MHz": 6.22}, "V1": {"Vzz_1e21_V_per_m2": -4.49, "asymmetry": 0.66, "Vzz_axis": "at 64° to its shortest bond (to O)", "isotope": "51V", "quadrupole_coupling_size_MHz": 5.65, "highest_NQR_line_MHz": 1.15}, "V2": {"Vzz_1e21_V_per_m2": -3.74, "asymmetry": 0.35, "Vzz_axis": "at 64° to its shortest bond (to O)", "isotope": "51V", "quadrupole_coupling_size_MHz": 4.7, "highest_NQR_line_MHz": 0.995}, "O1": {"Vzz_1e21_V_per_m2": -2.35, "asymmetry": 0.85, "isotope": "17O", "quadrupole_coupling_size_MHz": 1.46, "highest_NQR_line_MHz": 0.395}, "O2": {"Vzz_1e21_V_per_m2": -1.2, "asymmetry": 0.94, "isotope": "17O", "quadrupole_coupling_size_MHz": 0.744, "highest_NQR_line_MHz": 0.199}, "O3": {"Vzz_1e21_V_per_m2": -3.4, "asymmetry": 0.27, "isotope": "17O", "quadrupole_coupling_size_MHz": 2.11, "highest_NQR_line_MHz": 0.623}, "O4": {"Vzz_1e21_V_per_m2": -2.44, "asymmetry": 0.79, "isotope": "17O", "quadrupole_coupling_size_MHz": 1.51, "highest_NQR_line_MHz": 0.414}, "O5": {"Vzz_1e21_V_per_m2": -2.42, "asymmetry": 0.66, "isotope": "17O", "quadrupole_coupling_size_MHz": 1.5, "highest_NQR_line_MHz": 0.42}, "O6": {"Vzz_1e21_V_per_m2": 2.41, "asymmetry": 0.83, "isotope": "17O", "quadrupole_coupling_size_MHz": 1.49, "highest_NQR_line_MHz": 0.405}, "O7": {"Vzz_1e21_V_per_m2": -4.82, "asymmetry": 0.31, "isotope": "17O", "quadrupole_coupling_size_MHz": 2.98, "highest_NQR_line_MHz": 0.878}, "O8": {"Vzz_1e21_V_per_m2": -2.03, "asymmetry": 0.55, "isotope": "17O", "quadrupole_coupling_size_MHz": 1.26, "highest_NQR_line_MHz": 0.358}}}, "structure": {"cell": {"a": 14.03, "b": 5.805, "c": 10.136}, "sites": [["Sr", "4a", 0.0493, 0.2311, 0], ["Sr", "4a", 0.1205, 0.1903, 0.3569], ["Sr", "4a", 0.1301, 0.7292, 0.778], ["Sr", "4a", 0.2049, 0.6919, 0.1333], ["V", "4a", 0.0283, 0.2754, 0.6471], ["V", "4a", 0.2227, 0.6974, 0.4886], ["O", "4a", 0.0273, 0.4695, 0.2174], ["O", "4a", 0.012, 0.0647, 0.7693], ["O", "4a", 0.046, 0.7837, 0.0047], ["O", "4a", 0.1384, 0.3854, 0.5845], ["O", "4a", 0.1222, 0.8641, 0.5362], ["O", "4a", 0.2089, 0.4501, 0.9251], ["O", "4a", 0.1992, 1.14, 0.1315], ["O", "4a", 0.2426, 0.5074, 0.3535]], "relaxed_in": "r²SCAN+U (U = 1 eV on V)", "starting_structure": "a calculated one from the Materials Project"}, "ground_state": {"method": "r²SCAN+U", "program": "dft", "energy_above_hull_meV_per_atom": 8, "magnetic_order": "antiferromagnetic"}, "notes_on_the_results": {"notes": ["By Löwdin's projections, V1's d orbitals hold 3.31 electrons, and dxy + dx²−y² − (dxz + dyz)/2 − dz² is −0.46, with z along the axis of Vzz; V2's d orbitals hold 3.28 electrons, and dxy + dx²−y² − (dxz + dyz)/2 − dz² is −0.41, with z along the axis of Vzz. These counts move charge from anions to cations, so they compare only between sites with like neighbours, and to about 0.03 electron. A positive imbalance makes Vzz more positive, but uneven p orbitals, which aren't counted, often outweigh it.", "Where the asymmetry is near 1, Vzz's sign and axis say little.", "The remaining notes are on the crystal's structure and ground state.", "The crystal's relaxation moved far from the starting structure.", "Another structure of this formula, a measured one (COD 1008477) in space group I4/mmm, lies 8 meV per atom below the crystal.", "The electrons with a U may settle in several states, and this is the lowest that a search found in this cell."]}, "run_times": {"this_property": ["r²SCAN+U single point with electric field gradients (56 atoms, 48 k-points, spin-polarised): 4.1 min on 16 vCPUs (AMD EPYC).", "r²SCAN+U single point (56 atoms, 48 k-points, spin-polarised): 4.9 min on 16 vCPUs (AMD EPYC).", "Together these used 2.4 vCPU-hours."]}}